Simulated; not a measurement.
{"formula": "TlAg2CrF8", "space_group": "P2/m", "property": "magnetic ground state among collinear orders", "method": {"name": "r²SCAN+U (U = 1 eV on Cr)", "program": "dft", "known_error": "On oxides and halides with a U in our tests, it told rightly whether a magnet has a net moment or is an antiferromagnet in 158 of 184, missed measured ordered moments by 0.3 μB on average, and gave an order to 10 of 11 that really have none. Its competing phases and elements may have used any of our builds. Put on one zero, their energies agreed within 0.13 meV per atom in nine of ten, but about one magnetic run in fifty ended in another state."}, "notes": ["The moments are spins alone, and a site's is that within a sphere whose radius is about 0.4 of its atom's shortest bond.", "The values with spin–orbit coupling rest on a further run, with no atom moved and the spins started along c. All the others leave it out.", "In our tests on five chlorides and bromides, the gap in r²SCAN with a U was up to 1.5 eV too narrow. We have tested no fluoride, whose gap may be several eV too narrow."], "caution": "Some of these results are doubtful; see the notes after them.", "values": {"magnetic_order": "antiferromagnetic", "kind_of_order_is_decided_in_this_method": false, "net_moment_μB_per_formula_unit": 0.0, "site_moments_μB": {"Cr": [2.38, -2.38]}, "with_spin_orbit": {"sizes_of_spin_moments_μB": {"Cr": 2.38}}, "without_it_on_the_same_k_points": {"sizes_of_spin_moments_μB": {"Cr": 2.38}}, "list_of_orders": [{"order": "the ground state's order (spins opposed in all of the Cr–Cr pairs at 5.15 Å, none at 5.37 Å and all at 6.64 Å)", "energy_meV_per_magnetic_atom": -0.5}, {"order": "spins opposed in none of the Cr–Cr pairs at 5.15 Å, none at 5.37 Å and all at 6.64 Å", "energy_meV_per_magnetic_atom": -0.4}, {"order": "spins opposed in none of the Cr–Cr pairs at 5.15 Å, all at 5.37 Å and all at 6.64 Å", "energy_meV_per_magnetic_atom": -0.3}, {"order": "spins opposed in all of the Cr–Cr pairs at 5.15 Å, all at 5.37 Å and all at 6.64 Å", "energy_meV_per_magnetic_atom": -0.2}, {"order": "parallel spins", "energy_meV_per_magnetic_atom": 0}]}, "structure": {"cell": {"a": 5.145, "b": 6.639, "c": 5.367, "beta": 91.32}, "sites": [["Tl", "1a", 0, 0, 0], ["Ag", "2l", 0.5, 0.2716, 0.5], ["Cr", "1b", 0, 0.5, 0], ["F", "2m", 0.3102, 0, 0.2581], ["F", "2n", 0.2882, 0.5, 0.222], ["F", "4o", 0.1523, 0.282, 0.811]], "relaxed_in": "r²SCAN+U (U = 1 eV on Cr)", "starting_structure": "a calculated one from the Alexandria database"}, "ground_state": {"method": "r²SCAN+U", "program": "dft", "energy_above_hull_meV_per_atom": 48}, "notes_on_the_results": {"notes": ["By their coarse meshes of k-points, the list's energies can be several meV off.", "The lowest orders that were compared lie within 1 meV per magnetic atom of each other, so in this method the crystal would order only below about 10 K, if at all, unless other pairs of spins couple more strongly.", "The magnetic order is undecided, since the lowest states are too close to rank with confidence. One of them has a net moment of 3.0 μB per formula unit, and the values are for another. Spins are opposed in all of the Cr–Cr pairs at 5.15 Å and in none at 5.37 Å. The spins form alternating (110) layers, 4.1 Å apart.", "This is the lowest state found from nine collinear starts. The list's distances and energies, per Cr, are from rougher runs with fewer k-points, on the structure relaxed from parallel spins. With the full k-points, and relaxed only where that promised a gain, this state lies 0.5 meV per Cr below parallel spins. Relaxing this order promised next to no gain, so its structure is the one to which the parallel start relaxed. The gap depends on the order: in r²SCAN+U and on the same k-points, another state, with a net moment of 3.0 μB per formula unit, has a gap that is 0.13 eV narrower. The list leaves out further states, from 0.0 up."]}}